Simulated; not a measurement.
{"material": "Al₀.₁₈₇₅Ga₀.₈₁₂₅N/In₀.₃₁₂₅Al₀.₆₈₇₅N on GaN(0001)", "family": "junctions of wurtzite nitrides and oxides", "design": {"substrate": "GaN", "face": "0001", "first": "Al0.1875Ga0.8125N", "second": "In0.3125Al0.6875N"}, "junction": "Al₀.₁₈₇₅Ga₀.₈₁₂₅N/In₀.₃₁₂₅Al₀.₆₈₇₅N on GaN(0001)", "substrate": "GaN", "face": "0001", "method": "VASP 6.6.1, with our DFT code for larger cells. Each layer is strained to the substrate's lattice and relaxed in r²SCAN+rVV10. Its band edges are HSE06's, plus the shift that spin–orbit coupling gives the valence edge in r²SCAN. A superlattice of the two, relaxed in r²SCAN, lines them up. An alloy's conduction edge is the centre of its lowest unfolded valley. For the second layer, our DFT code then relaxed the small cell and several random ones of 256 atoms in r²SCAN+rVV10, under the same strain, and calculated their levels in HSE06. The random cells' mean edges take the place of the small cell's. They are lined up with that cell by the mean potential at their atoms. The two programs' energies are matched at the small cell's highest filled and lowest empty levels, and our DFT code's unfolded weights are scaled to match VASP's in the small cell. The superlattice, the spin–orbit shift and the structures that are shown are the small cell's.", "check_against_measurements": {"summary": "Against ten measured wurtzite junctions, all with GaN or ZnO as one side, changes in the barrier for holes were worse than predicting none. That comes from ScAlN on GaN, which missed a second-hand value (Jin et al., 2020, as quoted by Lonergan et al., 2026) by 0.79 eV. Our DFT code gives the same barrier within 0.01, and the cause is unchecked. Scandium was left out of these rules after that was seen. The other nine missed by 0.07 on average, where their measured barriers average only 0.11 and none is over 0.25, so they miss the bar too. Of four barriers for electrons, two came out at about half the measured value, and one at over twice it. Larger barriers are unchecked, and the gaps weren't scored.", "properties": {"barrier for electrons": {"bar": "missed, with only four measured junctions against the six needed, which were 0.18 eV off on barriers that average 0.33", "least_change_taken_as_resolved": "0.35 eV"}, "barrier for holes": {"bar": "missed, with an error in a change of 0.25 eV, or 0.09 without one junction with scandium, where predicting no change has 0.17 and the bar is half of that", "least_change_taken_as_resolved": "0.35 eV"}}, "failed": {"barrier for holes, counting one junction with scandium, which was then left out of the family": "an error in a change of 0.25 eV, against a bar of 0.09 and 0.17 for predicting no change"}}, "limits": "The atoms are at rest and the interfaces abrupt. Each layer is taken as coherent and uniform, whether or not it could be grown so. This method's gaps are mostly too small, by up to about 0.3 eV in cubic III–V compounds, 0.5 in cubic II–VI ones and 0.9 in ZnO, so it can close a narrow gap that is really open. On this polar face the layers' polarisation gives them fields. The barriers are the steps at the interfaces, without those. In the second layer, the small cell lines indium up in a chain, which tends to lift and split its top valence levels. That is why the edges are from larger cells. The splitting and the structures that are shown, the superlattice's too, have the chain, and aren't the random alloy's. The random cells' standard errors are only from the scatter between them, and their edges aren't known to have converged with their size. In the second layer, the highest level of some random cells is a tail state with little of Γ's weight, and their band itself lies lower. The alloy of the first layer has only its small cell. An alloy's small cell can split its top valence bands without any strain, which lifts its valence edge. The small cell also mixes the valleys, so the conduction edge can lie 0.3 eV or more above the cell's lowest level, and is then uncertain by about 0.1. The line-up is the mean over two cuts of the alloy's cell, of which the first is shown. The check against measurements was made without the larger cells, so it doesn't test that step.", "definition": "A barrier is the step in energy that a carrier meets in passing from the first layer into the second, as the mean of the superlattice's two interfaces. For electrons it is the second layer's conduction edge less the first's, and for holes the first layer's valence edge less the second's.", "barriers_eV": {"HSE06": {"electrons": -0.408, "holes": 0.034}, "HSE06 with spin–orbit coupling": {"electrons": -0.408, "holes": 0.04}}, "alignment_as_calculated": "of type II, with electrons in the second layer and holes in the first, whose edges lie 3.16 eV apart, though its smaller barrier is near enough to zero for the method's error to change the type", "fields_along_0001_in_the_superlattices_layers_MV_per_cm": [1.7, -1.3], "first_layer": {"material": "Al0.1875Ga0.8125N", "cell": "one special quasirandom structure of 32 atoms", "unstrained_a_by_Vegards_law_A": 3.167, "mean_strain_in_plane_percent": 0.47, "strain_along_growth_axis_percent": -0.15, "mean_tensile_stress_in_plane_GPa": 2.3, "mean_bond_lengths_A": {"Al–N": 1.901, "Ga–N": 1.951}, "band_gap_eV": {"HSE06": 3.575, "HSE06 with spin–orbit coupling": 3.572}, "HSE06_valleys_above_conduction_edge_eV": {"Γ": [0.0], "U": [1.95, 1.97, 1.95], "K": [2.77], "M": [2.78, 2.81, 2.78]}, "r2SCAN_splitting_of_top_two_valence_bands_by_strain_and_the_cells_low_symmetry_eV": 0.005, "structure_before_relaxing": {"cell_A": [[6.364, 0.0, 0.0], [-3.182, 5.511, 0.0], [0.0, 0.0, 10.255]], "symbols": ["Al", "N", "Ga", "N", "Ga", "N", "Ga", "N", "Ga", "N", "Ga", "N", "Ga", "N", "Ga", "N", "Al", "N", "Ga", "N", "Ga", "N", "Ga", "N", "Ga", "N", "Al", "N", "Ga", "N", "Ga", "N"], "positions_A": [[0.0, 1.837, 1.282], [0.0, 1.837, 3.205], [1.591, 0.919, 3.846], [1.591, 0.919, 0.641], [0.0, 1.837, 6.409], [0.0, 1.837, 8.332], [1.591, 0.919, 8.973], [1.591, 0.919, 5.768], [-1.591, 4.593, 1.282], [-1.591, 4.593, 3.205], [0.0, 3.674, 3.846], [0.0, 3.674, 0.641], [-1.591, 4.593, 6.409], [-1.591, 4.593, 8.332], [0.0, 3.674, 8.973], [0.0, 3.674, 5.768], [3.182, 1.837, 1.282], [3.182, 1.837, 3.205], [4.773, 0.919, 3.846], [4.773, 0.919, 0.641], [3.182, 1.837, 6.409], [3.182, 1.837, 8.332], [4.773, 0.919, 8.973], [4.773, 0.919, 5.768], [1.591, 4.593, 1.282], [1.591, 4.593, 3.205], [3.182, 3.674, 3.846], [3.182, 3.674, 0.641], [1.591, 4.593, 6.409], [1.591, 4.593, 8.332], [3.182, 3.674, 8.973], [3.182, 3.674, 5.768]]}, "structure_after_relaxing": {"cell_A": [[6.364, 0.0, 0.0], [-3.182, 5.511, 0.0], [0.0, 0.0, 10.269]], "symbols": ["Al", "N", "Ga", "N", "Ga", "N", "Ga", "N", "Ga", "N", "Ga", "N", "Ga", "N", "Ga", "N", "Al", "N", "Ga", "N", "Ga", "N", "Ga", "N", "Ga", "N", "Al", "N", "Ga", "N", "Ga", "N"], "positions_A": [[-0.0, 1.835, 1.272], [-0.0, 1.837, 3.161], [1.592, 0.925, 3.822], [1.594, 0.958, 0.695], [0.0, 1.835, 6.41], [-0.0, 1.834, 8.36], [1.593, 0.921, 8.998], [1.591, 0.921, 5.773], [-1.593, 4.591, 1.283], [-1.626, 4.573, 3.236], [-0.0, 3.668, 3.833], [0.0, 3.636, 0.672], [-1.598, 4.591, 6.399], [-1.593, 4.596, 8.357], [-0.0, 3.674, 8.986], [0.0, 3.672, 5.783], [3.182, 1.838, 1.283], [3.182, 1.879, 3.182], [4.772, 0.925, 3.822], [4.77, 0.958, 0.695], [3.182, 1.842, 6.401], [3.182, 1.837, 8.351], [4.771, 0.921, 8.998], [4.773, 0.921, 5.773], [1.593, 4.591, 1.283], [1.626, 4.573, 3.236], [3.182, 3.668, 3.828], [3.182, 3.633, 0.667], [1.598, 4.591, 6.399], [1.593, 4.596, 8.357], [3.182, 3.672, 8.988], [3.182, 3.671, 5.726]]}}, "second_layer": {"material": "In0.3125Al0.6875N", "cell": "one special quasirandom structure of 32 atoms, and 12 random cells of 256 for its edges", "unstrained_a_by_Vegards_law_A": 3.24, "mean_strain_in_plane_percent": -1.79, "strain_along_growth_axis_percent": 1.56, "mean_tensile_stress_in_plane_GPa": -6.6, "mean_bond_lengths_A": {"Al–N": 1.904, "In–N": 2.098}, "band_gap_eV": {"HSE06": 3.202, "HSE06 with spin–orbit coupling": 3.204}, "standard_errors_of_the_random_cells_mean_eV": {"valence_edge": 0.03, "conduction_edge": 0.014, "gap": 0.041}, "small_cells_HSE06_valleys_above_its_own_conduction_edge_eV": {"Γ": [0.0], "U": [1.99, 1.97, 1.98], "K": [2.48], "M": [2.93, 2.83, 2.87]}, "small_cells_r2SCAN_splitting_of_top_two_valence_bands_by_strain_and_its_low_symmetry_eV": 0.048, "small_cells_own_highest_level_above_the_valence_edge_eV": 0.285, "structure_before_relaxing": {"cell_A": [[6.364, 0.0, 0.0], [-3.182, 5.511, 0.0], [0.0, 0.0, 10.517]], "symbols": ["In", "N", "Al", "N", "In", "N", "Al", "N", "In", "N", "Al", "N", "Al", "N", "Al", "N", "Al", "N", "In", "N", "Al", "N", "Al", "N", "In", "N", "Al", "N", "Al", "N", "Al", "N"], "positions_A": [[0.0, 1.837, 1.315], [0.0, 1.837, 3.287], [1.591, 0.919, 3.944], [1.591, 0.919, 0.657], [0.0, 1.837, 6.573], [0.0, 1.837, 8.545], [1.591, 0.919, 9.203], [1.591, 0.919, 5.916], [-1.591, 4.593, 1.315], [-1.591, 4.593, 3.287], [0.0, 3.674, 3.944], [0.0, 3.674, 0.657], [-1.591, 4.593, 6.573], [-1.591, 4.593, 8.545], [0.0, 3.674, 9.203], [0.0, 3.674, 5.916], [3.182, 1.837, 1.315], [3.182, 1.837, 3.287], [4.773, 0.919, 3.944], [4.773, 0.919, 0.657], [3.182, 1.837, 6.573], [3.182, 1.837, 8.545], [4.773, 0.919, 9.203], [4.773, 0.919, 5.916], [1.591, 4.593, 1.315], [1.591, 4.593, 3.287], [3.182, 3.674, 3.944], [3.182, 3.674, 0.657], [1.591, 4.593, 6.573], [1.591, 4.593, 8.545], [3.182, 3.674, 9.203], [3.182, 3.674, 5.916]]}, "structure_after_relaxing": {"cell_A": [[6.364, 0.0, 0.0], [-3.182, 5.511, 0.0], [0.0, 0.0, 10.566]], "symbols": ["In", "N", "Al", "N", "In", "N", "Al", "N", "In", "N", "Al", "N", "Al", "N", "Al", "N", "Al", "N", "In", "N", "Al", "N", "Al", "N", "In", "N", "Al", "N", "Al", "N", "Al", "N"], "positions_A": [[0.009, 1.85, 1.301], [0.125, 1.922, 3.47], [1.629, 0.939, 4.003], [1.72, 0.966, 0.509], [0.05, 1.833, 6.659], [-0.001, 1.821, 8.774], [1.614, 0.907, 9.206], [1.754, 0.856, 5.891], [-1.614, 4.586, 1.371], [-1.599, 4.587, 3.526], [0.012, 3.693, 4.078], [-0.025, 3.708, 0.419], [-1.575, 4.604, 6.581], [-1.602, 4.602, 8.51], [-0.013, 3.692, 9.158], [0.016, 3.816, 5.956], [3.161, 1.853, 1.224], [3.048, 1.931, 3.179], [4.719, 0.939, 4.03], [4.633, 0.986, 0.528], [3.177, 1.831, 6.654], [3.162, 1.834, 8.541], [4.733, 0.914, 9.197], [4.655, 0.846, 6.135], [1.605, 4.571, 1.31], [1.595, 4.445, 3.44], [3.168, 3.646, 4.045], [3.195, 3.531, 0.451], [1.594, 4.579, 6.652], [1.594, 4.582, 8.562], [3.185, 3.658, 9.139], [3.186, 3.655, 5.988]]}}, "superlattice_before_relaxing": {"cell_A": [[6.364, 0.0, 0.0], [-3.182, 5.511, 0.0], [0.0, 0.0, 31.252]], "symbols": ["Al", "N", "Ga", "N", "Ga", "N", "Ga", "N", "Ga", "N", "Ga", "N", "Ga", "N", "Ga", "N", "Al", "N", "Ga", "N", "Ga", "N", "Ga", "N", "Ga", "N", "Al", "N", "Ga", "N", "Ga", "N", "Al", "N", "Ga", "N", "Ga", "N", "Ga", "N", "Al", "N", "Ga", "N", "Ga", "N", "Al", "N", "In", "N", "Al", "N", "In", "N", "Al", "N", "In", "N", "Al", "N", "Al", "N", "Al", "N", "Al", "N", "In", "N", "Al", "N", "Al", "N", "In", "N", "Al", "N", "Al", "N", "Al", "N", "In", "N", "Al", "N", "In", "N", "Al", "N", "Al", "N", "In", "N", "In", "N", "Al", "N"], "positions_A": [[-0.0, 1.835, 1.272], [-0.0, 1.837, 3.161], [1.592, 0.925, 3.822], [1.594, 0.958, 0.695], [0.0, 1.835, 6.41], [-0.0, 1.834, 8.36], [1.593, 0.921, 8.998], [1.591, 0.921, 5.773], [-1.593, 4.591, 1.283], [-1.626, 4.573, 3.236], [-0.0, 3.668, 3.833], [0.0, 3.636, 0.672], [-1.598, 4.591, 6.399], [-1.593, 4.596, 8.357], [-0.0, 3.674, 8.986], [-0.0, 3.672, 5.783], [3.182, 1.838, 1.283], [3.182, 1.879, 3.182], [4.772, 0.925, 3.822], [4.77, 0.958, 0.695], [3.182, 1.842, 6.401], [3.182, 1.837, 8.351], [4.771, 0.921, 8.998], [4.773, 0.921, 5.773], [1.593, 4.591, 1.283], [1.626, 4.573, 3.236], [3.182, 3.668, 3.828], [3.182, 3.633, 0.667], [1.598, 4.591, 6.399], [1.593, 4.596, 8.357], [3.182, 3.672, 8.988], [3.182, 3.671, 5.726], [-0.0, 1.835, 11.54], [-0.0, 1.837, 13.43], [1.592, 0.925, 14.09], [1.594, 0.958, 10.963], [-1.593, 4.591, 11.552], [-1.626, 4.573, 13.505], [-0.0, 3.668, 14.102], [0.0, 3.636, 10.941], [3.182, 1.838, 11.552], [3.182, 1.879, 13.45], [4.772, 0.925, 14.09], [4.77, 0.958, 10.963], [1.593, 4.591, 11.552], [1.626, 4.573, 13.505], [3.182, 3.668, 14.097], [3.182, 3.633, 10.936], [0.009, 1.85, 16.704], [0.125, 1.922, 18.873], [1.629, 0.939, 19.406], [1.72, 0.966, 15.912], [0.05, 1.833, 22.062], [-0.001, 1.821, 24.177], [1.614, 0.907, 24.609], [1.754, 0.856, 21.294], [-1.614, 4.586, 16.774], [-1.599, 4.587, 18.929], [0.012, 3.693, 19.481], [-0.025, 3.708, 15.822], [-1.575, 4.604, 21.984], [-1.602, 4.602, 23.913], [-0.013, 3.692, 24.561], [0.016, 3.816, 21.359], [3.161, 1.853, 16.627], [3.048, 1.931, 18.582], [4.719, 0.939, 19.433], [4.633, 0.986, 15.931], [3.177, 1.831, 22.057], [3.162, 1.834, 23.944], [4.733, 0.914, 24.6], [4.655, 0.846, 21.538], [1.605, 4.571, 16.713], [1.595, 4.445, 18.843], [3.168, 3.646, 19.448], [3.195, 3.531, 15.854], [1.594, 4.579, 22.055], [1.594, 4.582, 23.965], [3.185, 3.658, 24.542], [3.186, 3.655, 21.391], [0.009, 1.85, 27.27], [0.125, 1.922, 29.439], [1.629, 0.939, 29.972], [1.72, 0.966, 26.478], [-1.614, 4.586, 27.34], [-1.599, 4.587, 29.495], [0.012, 3.693, 30.047], [-0.025, 3.708, 26.388], [3.161, 1.853, 27.193], [3.048, 1.931, 29.148], [4.719, 0.939, 29.999], [4.633, 0.986, 26.497], [1.605, 4.571, 27.279], [1.595, 4.445, 29.409], [3.168, 3.646, 30.014], [3.195, 3.531, 26.42]]}, "superlattice_after_relaxing": {"cell_A": [[6.364, 0.0, 0.0], [-3.182, 5.511, 0.0], [0.0, 0.0, 31.252]], "symbols": ["Al", "N", "Ga", "N", "Ga", "N", "Ga", "N", "Ga", "N", "Ga", "N", "Ga", "N", "Ga", "N", "Al", "N", "Ga", "N", "Ga", "N", "Ga", "N", "Ga", "N", "Al", "N", "Ga", "N", "Ga", "N", "Al", "N", "Ga", "N", "Ga", "N", "Ga", "N", "Al", "N", "Ga", "N", "Ga", "N", "Al", "N", "In", "N", "Al", "N", "In", "N", "Al", "N", "In", "N", "Al", "N", "Al", "N", "Al", "N", "Al", "N", "In", "N", "Al", "N", "Al", "N", "In", "N", "Al", "N", "Al", "N", "Al", "N", "In", "N", "Al", "N", "In", "N", "Al", "N", "Al", "N", "In", "N", "In", "N", "Al", "N"], "positions_A": [[0.025, 1.843, 1.289], [0.021, 1.844, 3.166], [1.596, 0.921, 3.828], [1.614, 0.973, 0.63], [0.002, 1.838, 6.394], [0.002, 1.838, 8.336], [1.594, 0.924, 8.969], [1.595, 0.92, 5.767], [-1.594, 4.594, 1.247], [-1.626, 4.576, 3.206], [0.001, 3.674, 3.826], [0.005, 3.633, 0.65], [-1.592, 4.593, 6.393], [-1.589, 4.596, 8.34], [0.004, 3.675, 8.97], [0.001, 3.676, 5.768], [3.173, 1.845, 1.323], [3.175, 1.888, 3.2], [4.782, 0.928, 3.801], [4.772, 0.959, 0.848], [3.189, 1.844, 6.382], [3.185, 1.838, 8.325], [4.774, 0.922, 8.969], [4.779, 0.923, 5.752], [1.604, 4.565, 1.301], [1.634, 4.564, 3.24], [3.189, 3.673, 3.833], [3.186, 3.607, 0.609], [1.6, 4.595, 6.381], [1.594, 4.597, 8.332], [3.182, 3.673, 8.961], [3.19, 3.677, 5.719], [-0.002, 1.828, 11.508], [-0.005, 1.818, 13.394], [1.605, 0.928, 14.048], [1.592, 0.96, 10.923], [-1.6, 4.596, 11.513], [-1.638, 4.578, 13.455], [-0.007, 3.666, 14.008], [0.002, 3.636, 10.921], [3.182, 1.836, 11.501], [3.182, 1.872, 13.38], [4.753, 0.936, 14.07], [4.772, 0.958, 10.922], [1.599, 4.598, 11.525], [1.634, 4.582, 13.473], [3.185, 3.647, 14.044], [3.179, 3.633, 10.899], [0.017, 1.839, 16.806], [0.122, 1.915, 18.955], [1.63, 0.929, 19.451], [1.714, 0.979, 15.981], [0.05, 1.833, 22.076], [-0.005, 1.821, 24.19], [1.612, 0.907, 24.611], [1.756, 0.852, 21.332], [-1.609, 4.581, 16.796], [-1.6, 4.582, 18.962], [0.008, 3.695, 19.522], [-0.016, 3.668, 15.894], [-1.578, 4.602, 22.01], [-1.607, 4.602, 23.929], [-0.017, 3.694, 24.563], [0.014, 3.819, 21.395], [3.16, 1.856, 16.688], [3.042, 1.927, 18.634], [4.709, 0.929, 19.471], [4.645, 0.997, 16.026], [3.177, 1.832, 22.081], [3.158, 1.839, 23.96], [4.727, 0.913, 24.601], [4.653, 0.845, 21.574], [1.606, 4.565, 16.75], [1.592, 4.438, 18.883], [3.166, 3.645, 19.483], [3.193, 3.52, 15.91], [1.594, 4.578, 22.079], [1.593, 4.582, 23.983], [3.182, 3.659, 24.557], [3.185, 3.654, 21.419], [0.003, 1.848, 27.227], [0.117, 1.922, 29.376], [1.604, 0.961, 29.964], [1.722, 0.966, 26.47], [-1.612, 4.595, 27.34], [-1.595, 4.602, 29.496], [0.005, 3.669, 30.02], [-0.031, 3.716, 26.384], [3.155, 1.853, 27.187], [3.04, 1.927, 29.137], [4.726, 0.956, 29.983], [4.621, 0.984, 26.49], [1.595, 4.575, 27.276], [1.582, 4.456, 29.408], [3.164, 3.648, 29.966], [3.192, 3.536, 26.434]]}, "run_times": ["r²SCAN+rVV10 relaxation of the 32-atom cell in our DFT code (32 atoms): 37 s on 16 vCPUs (Intel Xeon).", "HSE06 levels of the 32-atom cell in our DFT code (32 atoms): 17 s on 16 vCPUs (AMD EPYC).", "r²SCAN+rVV10 relaxation of a random cell of 256 atoms in our DFT code, 12 runs (256 atoms): 102 to 631 s each on 32 vCPUs (AMD EPYC, Intel Xeon).", "HSE06 levels of a random cell of 256 atoms in our DFT code, 6 runs (256 atoms): 110 to 306 s each on 32 vCPUs (AMD EPYC, Intel Xeon).", "HSE06 levels of a random cell of 256 atoms in our DFT code, 6 runs (256 atoms): 15 to 17 s each on one H100."]}